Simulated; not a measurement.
{"formula": "Ti2CoIr2AuAl2", "space_group": "P-4m2", "property": "Mössbauer parameters", "of": {"nucleus": "193Ir"}, "method": {"name": "r²SCAN", "program": "dft", "known_error": "These runs use the DFT code's usual PAW data, as the ground state did."}, "notes": ["The hyperfine field rests on the calculated magnetic order, leaves out its orbital and dipolar parts, which can be as large, and isn't given as a value. It has hardly been tested at this nucleus, and may be several times off.", "Spin–orbit coupling is left out, which can move the gradients at and beside Ir and Au. In our tests it moved some heavy elements' by next to nothing, and Bi's in Bi₂Se₃ by over half.", "The gradients are those of the magnetic state, whose order, uneven filling of the orbitals or slight distortion can give a site a gradient or an asymmetry that the structure's symmetry forbids.", "The remaining notes are on the crystal's structure and ground state.", "r²SCAN puts the magnetic metals Cr, Fe and Co too low in energy beside many of their compounds, so one that has been made can seem unstable, most of all where that element is among its competing phases.", "r²SCAN can give a metal moments that are too large, or that the real one lacks, and can choose the wrong order."], "caution": "The crystal's structure or ground state is in some doubt; see the notes after the results.", "structure": {"cell": {"a": 4.281, "c": 6.304}, "sites": [["Ti", "2g", 0, 0.5, 0.2354], ["Co", "1a", 0, 0, 0], ["Ir", "1b", 0.5, 0.5, 0], ["Ir", "1d", 0, 0, 0.5], ["Au", "1c", 0.5, 0.5, 0.5], ["Al", "2g", 0, 0.5, 0.7607]], "relaxed_in": "r²SCAN", "starting_structure": "a calculated one from the Open Quantum Materials Database"}, "values": {"sites": {"Ir1": {"isomer_shift_mm_per_s": 1.38, "quadrupole_splitting_mm_per_s": 1.9, "Vzz_1e21_V_per_m2": 12.3, "asymmetry": 0, "Vzz_axis": "along c", "contact_hyperfine_field_T": null}, "Ir2": {"isomer_shift_mm_per_s": 0.68, "quadrupole_splitting_mm_per_s": -1.98, "Vzz_1e21_V_per_m2": -12.8, "asymmetry": 0, "Vzz_axis": "along c", "contact_hyperfine_field_T": null}}, "mean_isomer_shift_mm_per_s": 1.03}, "ground_state": {"method": "r²SCAN", "program": "dft", "energy_above_hull_meV_per_atom": 89, "magnetic_order": "ferromagnetic", "kind_of_order_is_decided_in_this_method": false}, "notes_on_the_results": {"notes": ["The parameters are for atoms at rest. Velocities are for the γ ray of 73 keV. The splitting has the sign of eQVzz, for the ground level's tabulated quadrupole moment Q of +751 mb (Stone, IAEA, INDC(NDS)-0833, 2021). A site's number counts its element's sites in the structure's order.", "At Ir1 the calculation gives a contact hyperfine field of +69.5 T, counted as positive along the crystal's net spin moment.", "At Ir2 the calculation gives a contact hyperfine field of +47.1 T, counted as positive along the crystal's net spin moment.", "By Löwdin's projections in the DFT code, Ir1's d orbitals hold 8.08 electrons, and dxy + dx²−y² − (dxz + dyz)/2 − dz² is −0.09, with z along the axis of Vzz; Ir2's d orbitals hold 8.15 electrons, and dxy + dx²−y² − (dxz + dyz)/2 − dz² is +0.05, with z along the axis of Vzz. These counts move charge from anions to cations, so they compare only between sites with like neighbours, and to about 0.03 electron. A positive imbalance makes Vzz more positive, but uneven p orbitals, which aren't counted, often outweigh it.", "The isomer shift is against Ir metal, from the density at the nucleus by a straight line that is fitted to the measured shifts of 7 sites. So few sites make the known error itself unsure, and five of them are complex ions, which we calculated in salts of our own choice.", "The remaining notes are on the crystal's structure and ground state.", "The magnetic order is undecided, since the lowest states are too close to rank with confidence."]}, "run_times": {"this_property": ["r²SCAN single point with electric field gradients (8 atoms, 3,528 k-points, spin-polarised): 2.4 min on 16 vCPUs (Intel Xeon).", "r²SCAN single point with electric field gradients on a coarser k-mesh as a check (8 atoms, 1,620 k-points, spin-polarised): 4.9 min on 4 vCPUs (Intel Xeon).", "r²SCAN single point (8 atoms, 720 k-points, spin-polarised): 2.8 min on 4 vCPUs (Intel Xeon).", "Together these used 69 vCPU-minutes."]}}